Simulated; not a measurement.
{"formula": "ZrS2", "space_group": "P-3m1", "property": "Seebeck coefficient against doping and temperature", "of": {"carriers": "holes"}, "method": {"name": "Boltzmann equation at a constant relaxation time, on r²SCAN's bands with spin–orbit coupling and without rVV10", "program": "The DFT code and BoltzTraP2 26.3.1", "known_error": "In our only tests with gaps over 1 eV in r²SCAN, on three oxides and TiCoSb, whose gaps reach 2.2 eV, it fell short of all 14 measured coefficients, typically by a third."}, "notes": ["BoltzTraP2 interpolated the bands from 320 k-points that symmetry leaves distinct, and misses further points near the edges by about 2 meV.", "Each mass is that of one parabolic band with as many holes and the same conductivity or Seebeck coefficient. Those are of the holes alone, and count the undoped crystal's own among them.", "The values without an axis are for grains of all orientations side by side.", "While one sign of carrier conducts, the coefficient depends on how the relaxation time changes with energy, and not on its length. The second set of values has scattering in proportion to the density of states, which in doped crystals missed measurements by more, nearly always falling short, and sometimes had the wrong sign.", "Doping only moves the Fermi level in the static crystal's bands, which is crude at 10²¹ per cm³. Phonon drag and polarons are left out, and whether the crystal can be so doped or so heated isn't calculated.", "The remaining notes are on the crystal's structure and ground state.", "The gap in r²SCAN+rVV10 is typically 20 to 30% too narrow, by our tests."], "caution": "Some of these results are doubtful; see the notes after them.", "structure": {"cell": {"a": 3.674, "c": 5.86}, "sites": [["Zr", "1a", 0, 0, 0], ["S", "2d", "1/3", "2/3", 0.2462]], "relaxed_in": "r²SCAN+rVV10", "starting_structure": "a calculated one from the Materials Project"}, "values": {"net_doping_per_cm3": [1e+18, 1e+19, 1e+20, 1e+21], "seebeck_coefficient_microvolt_per_K": {"300 K": [581, 383, 185, 43], "600 K": [647, 449, 252, 91], "900 K": [609, 499, 303, 134]}, "seebeck_coefficient_with_scattering_by_density_of_states_microvolt_per_K": {"300 K": [577, 378, 178, 13], "600 K": [625, 426, 227, 42], "900 K": [610, 458, 260, 75]}, "seebeck_coefficient_by_axis_microvolt_per_K": {"a": {"300 K": [617, 419, 219, 68], "600 K": [697, 498, 301, 132], "900 K": [532, 556, 361, 179]}, "c": {"300 K": [573, 374, 176, 25], "600 K": [629, 431, 232, 58], "900 K": [654, 468, 271, 91]}}, "conductivity_over_relaxation_time_1e18_per_ohm_m_s": {"300 K": [0.034, 0.34, 3.4, 30], "600 K": [0.033, 0.33, 3.3, 30], "900 K": [0.035, 0.32, 3.1, 29]}, "conductivity_over_relaxation_time_by_axis_1e18_per_ohm_m_s": {"a": {"300 K": [0.0097, 0.098, 1.1, 18], "600 K": [0.013, 0.13, 1.4, 20], "900 K": [0.02, 0.16, 1.7, 22]}, "c": {"300 K": [0.083, 0.83, 8.1, 54], "600 K": [0.073, 0.73, 7.1, 50], "900 K": [0.066, 0.62, 6.1, 45]}}, "undoped_seebeck_coefficient_microvolt_per_K": {"600 K": -66, "900 K": -55}, "undoped_seebeck_coefficient_with_scattering_by_density_of_states_microvolt_per_K": {"600 K": 215, "900 K": 210}, "undoped_seebeck_coefficient_by_axis_microvolt_per_K": {"a": {"600 K": -697, "900 K": -432}, "c": {"600 K": 870, "900 K": 636}}, "undoped_conductivity_over_relaxation_time_1e18_per_ohm_m_s": {"600 K": 0.0002, "900 K": 0.015}, "undoped_conductivity_over_relaxation_time_by_axis_1e18_per_ohm_m_s": {"a": {"600 K": 0.00018, "900 K": 0.015}, "c": {"600 K": 0.00024, "900 K": 0.016}}, "undoped_carriers_of_each_sign_per_cm3": {"600 K": 2900000000000000.0, "900 K": 2.3e+17}, "fermi_level_below_the_valence_band_top_eV": {"300 K": [-0.12, -0.06, 0.01, 0.2], "600 K": [-0.28, -0.17, -0.04, 0.18], "900 K": [-0.46, -0.28, -0.1, 0.16]}, "conductivity_mass_in_electron_masses": {"300 K": [0.82, 0.82, 0.83, 0.93], "600 K": [0.85, 0.85, 0.86, 0.94], "900 K": [0.89, 0.89, 0.9, 0.96]}, "seebeck_mass_in_electron_masses": {"300 K": [2.0, 2.0, 1.8, 1.4], "600 K": [1.6, 1.6, 1.6, 1.6], "900 K": [1.6, 1.6, 1.6, 1.7]}, "highest_power_factor_over_relaxation_time_1e10_W_per_m_K2_s": {"300 K": 12, "600 K": 26, "900 K": 53}, "doping_at_that_power_factor_per_cm3": {"300 K": 1e+20, "600 K": 3e+20, "900 K": 1e+21}, "seebeck_coefficient_at_that_power_factor_microvolt_per_K": {"300 K": 169, "600 K": 153, "900 K": 134}, "gap_of_these_bands_eV": 1.17}, "ground_state": {"method": "r²SCAN+rVV10", "program": "dft", "energy_above_hull_meV_per_atom": 0, "magnetic_order": "none"}, "notes_on_the_results": {"notes": ["The undoped crystal's own electrons and holes change the coefficient by 10 μV/K or more up to 10¹⁸ per cm³ at 900 K, and the second set's often at heavier doping and lower temperature too. Those values hang on the gap, and on giving electrons and holes the same relaxation time. r²SCAN usually makes a gap too narrow. HSE06 gives these bands a gap of 1.66 eV.", "The bands have a gap of 1.17 eV, against a gap of 1.18 eV without spin–orbit coupling.", "Within 0.3 eV of their top, the valence bands have maxima at Γ (one valley), at Γ (one valley, 0.17 eV lower) and at Γ (one valley, 0.26 eV lower).", "The undoped values hang on the gap, and the coefficient above all on the assumption that electrons and holes have the same relaxation time. At 600 and 900 K the two sets disagree even in its sign, so the bands alone don't settle it. At 600 K they hold only for a perfect crystal, since a real one's defects can outnumber so few carriers. At 600 K the coefficient can be tens of μV/K off, since the sums count no state over 18 kT from the Fermi level. At 300 K the gap is too wide for the sums to give them.", "The highest power factor is sought among the dopings of 10¹⁷ to 10²¹ per cm³ that give the coefficient the carriers' own sign, and leave the Fermi level within 0.5 eV of the gap. At 900 K it is still rising at one of those limits."]}, "run_times": {"this_property": ["r²SCAN single point, 2 runs (3 atoms): 1 s (144 k-points) and 2 s (700 k-points) on 4 vCPUs (AMD EPYC).", "r²SCAN single point with band energies, 2 runs (3 atoms, 144 k-points): 2 s (bands at 127 k-points) and 2 s (bands at 41 k-points) on 4 vCPUs (AMD EPYC).", "r²SCAN+SOC single point with band energies, 2 runs (3 atoms, 144 k-points): 12 s (bands at 76 k-points) and 14 s (bands at 80 k-points) on 4 vCPUs (AMD EPYC).", "r²SCAN+SOC single point with band energies (3 atoms, 144 k-points, bands at 204 k-points): 5 s on 16 vCPUs (AMD EPYC).", "BoltzTraP2, band interpolation and Boltzmann transport (3 atoms, 5 bands, 320 irreducible k-points): 10 s on 4 vCPUs (AMD EPYC).", "BoltzTraP2, band interpolation and search for valleys (3 atoms, 5 bands, 320 irreducible k-points): 7 s on 4 vCPUs (AMD EPYC).", "Together these used 4.7 vCPU-minutes."]}}